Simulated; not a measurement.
{"property": "capture of carriers at a defect's level", "host": "β-Si₃N₄", "formula": "Si3N4", "space_group": "P6_3/m", "defect": "Hf on a site of Si next to P on a site of Si", "symbol": "Hf_Si–P_Si", "level": "(0/-1)", "method": "Every value is calculated by DFT, and not measured, in our plane-wave PAW DFT code. Each is under its method's name: the screened hybrid HSE06; DD-r²SCAN, which is r²SCAN with a share of 1/ε∞ = 0.248 of unscreened exact exchange; the middle-range hybrid HISS; or plain r²SCAN, whose gap is too narrow. The cell has 168 sites, on r²SCAN's lattice, with one mean-value k-point and smooth cutoffs centred on 480 eV (HSE06 and HISS) and 510 eV (DD-r²SCAN and r²SCAN). Each charge's start came from a search of many sites, shapes and spins in r²SCAN and HSE06, on an earlier build. HSE06 relaxed those starts. To find two states that a downhill path joins, one charge's structure is then given the other charge and relaxed. Each method relaxed both states at those spins, and followed each along the line through the minima, with closed shells kept unpolarised. Lower electronic states were searched for at both minima's structures, and not at the other points. The points take a looser SCF tolerance than the default, which moved a test's energy by under 0.2 meV. Where the carrier leaves its orbital on the defect, the difference of the two curves is extended as a straight line. Levels have Kumagai and Oba's correction (Phys. Rev. B 89, 195205), and count from that method's own band edges. The ions beyond the cell are added, as a second vibration that a point charge displaces, to the relaxation energies, Huang–Rhys factors, light, barriers and cross-sections. Cross-sections follow Alkauskas, Yan and Van de Walle (Phys. Rev. B 90, 075202), on each method's anharmonic curves. All take HSE06's electron–phonon coupling with the bands within 26 meV of the edge, uncorrected for the cell's charge, and a point charge's Sommerfeld factor at HSE06's harmonic mean mass. That analysis is by our own code. There is no spin–orbit coupling, dispersion term, vibrational entropy or narrowing of the gap by vibrations.", "lab_check": {"result": "This kind missed most of the marks that were set before it was compared with measurements. Only its levels passed. The figures are HSE06's, mostly for Si, Ge and GaN, and no gate oxide or silicon nitride was checked.", "levels": "Passed in HSE06 and DD-r²SCAN, and missed in the other two. 55 of 57 were found, and missed by 0.13 eV on average (10% of the gap), and by up to 0.67. DD-r²SCAN's missed by 0.13, HISS's by 0.18 and r²SCAN's by 0.28. Differences within a host missed by 0.14 eV, which is 90% of their mean size, though those over 0.2 eV had the right sign in 93% of pairs. The only three in oxides (Ga₂O₃ and ZnO) were all about 0.4 eV too shallow (34 to 71% of their depth). HSE06's gaps of GaN and AlN are 8% too narrow, and the other hybrids' 5 to 16% too wide. Oxides' gaps may be further off.", "relaxation_energies": "Missed. 20 were too large by 0.17 eV on average (53% of the measured mean), as an offset and not a factor, and the other hybrids' were larger still. In GaN about 0.07 eV of that comes from how the measured ones are defined. Changes within a host were good to 28%, and those over 0.1 eV had the right sign in 96% of pairs. Ten phonon energies were 37% too low, largely as they leave out the ions beyond the cell.", "light": "Missed. All 16 energies were too low, by 0.45 eV on average (17%; DD-r²SCAN's missed by 12% and HISS's by 11%) and by up to 1.3 in ZnO, though changes over 0.2 eV within a host all had the right sign. Ten widths in GaN were within 11% on average, but their order was unreliable.", "cross_sections": "Missed badly. 30 of 44 got a value. The 16 that release under three times their relaxation energy were off by a median factor of 10, and by up to 10⁵. The other 14 were off by a median factor of about 6,000, and by up to 10¹⁰ or more, nearly all too low, as were all 7 at attractive centres.", "barriers": "Missed. The cross-sections' own had a value for only 11, which missed by 0.02 eV on average, or as much as their size. Of the 16 classical barriers on the curves, 8 were under 0.1 eV, and the rest were 0.12 to 2.3 eV. So a high barrier or a small cross-section here doesn't show that the real capture is slow."}, "known_error": "A random sample, of 69 levels of 25 defects, was repeated in HSE06 in a cell about twice as large, at one k-point. In gaps over 2 eV the levels moved by 0.3% of the gap on average, the relaxation energies by 1.5% of their mean and the barriers by 5% of theirs. In narrower gaps those were 1.3%, 7% and 27%, the last mostly in a few cases. Cross-sections typically moved under twofold, but at worst by over 10⁵ (in Ge). By the later, fuller set of those repeats, about one in nine distances between the minima, and one in seven Huang–Rhys factors, moved by 10% or more. Searching 26 crossings in all coordinates changed their barriers by about 20% of their mean, and lowered 5 by over 0.1 eV. In a small cell, VASP's HSE06 repeated 172 sums of the two relaxation energies to 0.3% of their mean in the wider gaps, and to 0.5% in the narrower. In one more it ended in another electronic state, and was 55% higher. A barrier that rests on an extended curve is rough. Searching 61 defects again, with three times the random moves, found a lower state at 7 of their 183 stable charges (4%).", "definitions": "Q is the mass-weighted distance along the straight line from the higher charge's minimum (x = 0) to the lower's (x = 1). A charge's relaxation energy is its energy at the other's structure above its own minimum. Its phonon energy is from the cell's curvature along Q about that minimum, and its Huang–Rhys factor counts the phonons in its relaxation. A barrier on the curves is the least classical energy at which the two states meet, with the carrier at its band's edge. Tunnelling or a crossing off the line can make a real activation energy far lower, and a repulsive centre's field adds to it. Marcus's is (released − λ)²/4λ, for the mean relaxation energy λ, where the two are within twofold. A capture is inverted if it releases more than the final charge's relaxation energy. Light's energies are vertical ones, between the level and that band's edge. They're given where they lie in the gap and both charges keep the carrier on the defect, and don't show that it glows. A width is at half height, for a Gaussian. It takes one vibration along the line for all those in the cell, and so is narrower than they would give wherever soft and stiff ones both take part. A cross-section is for direct capture by many phonons alone, into one final structure, and is the coefficient over √(3kT/m), with the density-of-states mass. It leaves out capture through excited or hydrogen-like states, other vibrations, Auger capture and light, so a real one can be far larger. The carrier is taken to be in its band, though many oxides trap holes by themselves. A host's atom between the sites, with an empty site beside it, has sometimes just swung aside by about 1 Å, with its bonds whole. A small v is a vacancy.", "notes_with_values_in_HSE06_unless_they_name_another_method": ["Some of these results are doubtful; see the notes after them."], "band_gap_eV": {"HSE06": 5.77, "DD-r²SCAN": 6.95, "HISS": 6.62, "r²SCAN": 4.99}, "level_above_valence_band_eV": {"HSE06": 4.38, "DD-r²SCAN": 5.06, "HISS": 5.03, "r²SCAN": 3.79}, "distance_between_the_minima_u½Å": {"HSE06": 2.18, "DD-r²SCAN": 2.11, "HISS": 2.16, "r²SCAN": 2.11}, "longest_move_of_an_atom_Å": {"HSE06": 0.22, "DD-r²SCAN": 0.22, "HISS": 0.23, "r²SCAN": 0.21}, "part_of_each_relaxation_energy_from_ions_beyond_the_cell_eV": 0.21, "states": [{"charge": 0, "net_spin_μB": 1, "structure_in_HSE06": "One Hf lies 0.30 Å from a 4-fold site of Si, with 5 N at 1.99 to 2.71 Å. One P lies on a 4-fold site of Si, with 4 N at 1.57 to 1.67 Å. Those two atoms are 3.07 Å apart.", "relaxation_energy_eV": {"HSE06": 1.5, "DD-r²SCAN": 1.54, "HISS": 1.6, "r²SCAN": 1.44}, "phonon_energy_meV": {"HSE06": 45, "DD-r²SCAN": 48, "HISS": 47, "r²SCAN": 46}, "Huang_Rhys_factor": {"HSE06": 30.0, "DD-r²SCAN": 30.0, "HISS": 31.0, "r²SCAN": 28.0}}, {"charge": -1, "net_spin_μB": 0, "structure_in_HSE06": "One Hf lies 0.32 Å from a 4-fold site of Si, with 5 N at 1.99 to 2.73 Å. One P lies on a 4-fold site of Si, with 4 N at 1.55 to 1.67 Å. Those two atoms are 3.09 Å apart.", "relaxation_energy_eV": {"HSE06": 1.14, "DD-r²SCAN": 1.2, "HISS": 1.24, "r²SCAN": 1.07}, "phonon_energy_meV": {"HSE06": 49, "DD-r²SCAN": 51, "HISS": 51, "r²SCAN": 48}, "Huang_Rhys_factor": {"HSE06": 21.0, "DD-r²SCAN": 21.0, "HISS": 22.0, "r²SCAN": 19.0}}], "electron_capture": {"reaction": "Hf_Si–P_Si(0) + e⁻ → Hf_Si–P_Si(-1)", "centre": "neutral", "energy_released_eV": {"HSE06": 1.39, "DD-r²SCAN": 1.89, "HISS": 1.6, "r²SCAN": 1.2}, "barrier_on_the_curves_eV": {"HSE06": 0.02, "HISS": 0.04, "r²SCAN": 0.01}, "Marcus's_barrier_eV": {"HSE06": 0.0, "DD-r²SCAN": 0.05, "HISS": 0.01, "r²SCAN": 0.0}, "emitted_light_eV": {"HSE06": 0.25, "DD-r²SCAN": 0.69, "HISS": 0.35, "r²SCAN": 0.13}, "its_width_at_0_K_eV": {"DD-r²SCAN": 0.55}, "absorbed_light_that_frees_the_carrier_eV": {"HSE06": 2.89, "DD-r²SCAN": 3.44, "HISS": 3.2, "r²SCAN": 2.64}, "doubts_on_the_cross_section": "A value over 6.0e-14 cm² passes what s-wave scattering allows at 300 K, so it only shows that the capture is very fast.", "direct_multiphonon_cross_section_at_300_K_cm²": {"HSE06": 6e-14, "DD-r²SCAN": 3.9e-15, "HISS": 3.8e-14, "r²SCAN": 8.2e-14}, "its_range_among_the_hybrids_in_decades": 1.2, "in_HSE06": {"coupling_eV_per_u½Å": 0.1, "coupling_taken_at": "Hf_Si–P_Si(-1)", "Sommerfeld_factor_at_300_K": 1.0, "coefficient_at_300_K_cm³_per_s": 8.3e-07, "cross_section_cm²": {"150 K": 7.9e-14, "450 K": 5.2e-14}, "its_activation_energy_near_300_K_eV": -0.01}}, "hole_capture": {"reaction": "Hf_Si–P_Si(-1) + h⁺ → Hf_Si–P_Si(0)", "centre": "attractive", "energy_released_eV": {"HSE06": 4.38, "DD-r²SCAN": 5.06, "HISS": 5.03, "r²SCAN": 3.79}, "barrier_rests_on_an_extended_curve_in": "DD-r²SCAN, HISS and r²SCAN", "barrier_on_the_curves_eV": {"DD-r²SCAN": "over 2.5"}, "Marcus's_barrier_eV": {"HSE06": 1.77, "DD-r²SCAN": 2.47, "HISS": 2.28, "r²SCAN": 1.28}, "emitted_light_eV": {"HSE06": 2.88, "DD-r²SCAN": 3.51, "HISS": 3.43, "r²SCAN": 2.35}, "its_width_at_0_K_eV": {"HSE06": 0.72, "DD-r²SCAN": 0.75, "HISS": 0.76, "r²SCAN": 0.72}, "absorbed_light_that_frees_the_carrier_eV": {"HSE06": 5.52, "DD-r²SCAN": 6.26, "HISS": 6.27, "r²SCAN": 4.86}, "doubts_on_the_cross_section": "An attractive centre often captures much faster through its hydrogen-like states.", "direct_multiphonon_cross_section_at_300_K_cm²": {"HSE06": "under 1e-24", "DD-r²SCAN": "under 1e-24", "HISS": "under 1e-24", "r²SCAN": 5.5e-23}, "in_HSE06": {"coupling_eV_per_u½Å": 0.0031, "coupling_taken_at": "Hf_Si–P_Si(0)", "Sommerfeld_factor_at_300_K": 21.0}}, "agreement_between_methods": {"the_level_lies": {"in the gap's upper half": "HSE06, DD-r²SCAN, HISS and r²SCAN"}, "the_lower_barrier_on_the_curves_is": {"the electron's": "HSE06, DD-r²SCAN, HISS and r²SCAN"}, "the_electron's_capture_is": {"inverted": "HSE06, DD-r²SCAN, HISS and r²SCAN"}, "the_hole's_capture_is": {"inverted": "HSE06, DD-r²SCAN, HISS and r²SCAN"}, "range_of_λ_among_the_hybrids_as_percent_of_its_mean": 7}, "atoms_in_HSE06": {"orbital_that_takes_the_carrier": "By Löwdin's projections at x = 0.5 and one k-point, which can make like atoms differ, it has 39% on Hf1 (mostly d), 16% on Si1 (mostly p), 8% on Si2 (mostly p) and 8% on N8 (mostly p), and 3% on the half of the atoms that is furthest from the defect.", "columns": "atom | place at x = 0, in Å from the defect's middle | move to x = 1, in Å | moments at x = 0 and 1, in μB | Bader charges likewise", "nearest_atoms": ["Hf1 | 0.11 0.12 -1.53 | 0.00 0.03 0.00 | 0.39 0.00 | 2.18 2.19", "P1 | -0.11 -0.12 1.53 | 0.01 -0.03 0.01 | 0.02 0.00 | 3.61 3.61", "N1 | -0.11 0.91 0.34 | 0.00 -0.05 0.03 | 0.05 0.00 | -2.28 -2.23", "N2 | -0.14 0.79 2.90 | 0.01 -0.02 0.01 | 0.00 0.00 | -2.33 -2.33", "N3 | -1.43 -1.12 1.44 | 0.00 -0.03 0.01 | 0.00 0.00 | -2.32 -2.33", "N4 | 1.24 -1.11 1.43 | 0.01 -0.02 0.03 | 0.00 0.00 | -2.31 -2.32", "N5 | -0.10 0.98 -3.31 | -0.03 -0.04 -0.03 | 0.03 0.00 | -2.27 -2.26", "N6 | 1.52 -1.31 -1.51 | 0.01 0.01 0.00 | 0.01 0.00 | -2.24 -2.25", "N7 | -1.55 -1.13 -1.52 | 0.00 0.00 0.00 | 0.02 0.00 | -2.25 -2.26", "Si1 | -0.27 2.58 -0.08 | 0.04 -0.09 -0.20 | 0.13 0.00 | 3.10 2.44", "Si2 | -0.29 2.62 -3.00 | 0.02 -0.07 0.17 | 0.08 0.00 | 3.17 2.99", "N8 | -1.17 3.02 -1.52 | -0.05 0.21 -0.01 | 0.07 0.00 | -2.43 -2.41", "N9 | -1.13 3.08 1.39 | 0.01 -0.04 -0.06 | 0.01 0.00 | -2.38 -2.35", "N10 | 1.31 3.27 -0.06 | 0.02 0.01 0.01 | 0.02 0.00 | -2.40 -2.40", "N11 | 1.31 3.29 -2.97 | 0.01 0.00 -0.01 | 0.01 0.00 | -2.40 -2.40", "N12 | -1.13 3.12 -4.46 | 0.01 -0.03 0.05 | 0.00 0.00 | -2.39 -2.37", "Si3 | -2.74 3.74 -1.53 | -0.06 0.09 -0.01 | 0.02 0.00 | 3.18 3.19"]}, "curves_in_HSE06": {"columns": "x | Q in u½Å | the cell's energy in eV above its own minimum, of Hf_Si–P_Si(0) | of Hf_Si–P_Si(-1). Brackets mark a point that the curve leaves out, as one charge's electrons are changing their state there or before it, and a dash one that wasn't obtained.", "points": ["-1.47 | -3.21 | 2.613 | –", "-0.72 | -1.57 | 0.605 | 2.257", "-0.34 | -0.75 | 0.135 | 1.504", "0.00 | 0.00 | 0.000 | 0.935", "0.25 | 0.55 | 0.074 | 0.577", "0.75 | 1.64 | 0.705 | 0.077", "1.00 | 2.18 | 1.292 | 0.000", "1.34 | 2.93 | 2.430 | 0.179", "1.62 | 3.53 | 3.620 | 0.628", "1.90 | 4.13 | 5.074 | 1.426", "2.17 | 4.74 | (6.722) | 2.627"]}, "host_crystal": {"primitive_cell_Å": ["0.0000 0.0000 -2.9061", "3.8027 -6.5865 0.0000", "-7.6055 0.0000 0.0000"], "supercell_matrix": [[0, 2, 1], [0, 1, -1], [-4, -1, 0]], "nearest_image_Å": 13.2, "means_over_directions_in_r²SCAN": {"optical_permittivity": 4.02, "static_permittivity": 7.75, "mean_longitudinal_optical_phonon_meV": 130}, "masses_of_one_band_and_valley_in_HSE06": {"electron": {"density_of_states": 0.71, "harmonic_mean": 0.47}, "hole": {"density_of_states": 1.0, "harmonic_mean": 0.96}}}, "notes_on_the_results": {"notes_with_values_in_HSE06_unless_they_name_another_method": ["Hf_Si–P_Si(0) is never the lowest charge (a negative U), by at least 0.28 eV: +1 and -1 are equal at 3.68 eV from the valence band's edge.", "This Hf_Si–P_Si(-1) lies 0.97 eV above the lowest that was found at that charge, and so is metastable. The level between the two charges' lowest states is at 3.40 eV from the valence band's edge."]}, "run_times": ["HSE06 relaxation and search for lower electronic states in our DFT code, 4 runs (168 atoms): 20 to 33 s each on one H100.", "HSE06 in our DFT code: both charges' relaxations, the points of both curves, and the searches for lower electronic states (168 atoms): 172 s on one H100.", "HSE06 relaxation of the perfect supercell, and band edges in the primitive cell, in our DFT code (168 atoms): 27 s on one H200.", "HSE06 electron–phonon couplings with the band edges in our DFT code (168 atoms): 106 s on one H100.", "DD-r²SCAN in our DFT code: both charges' relaxations, the points of both curves, and the searches for lower electronic states (168 atoms): 228 s on one H100.", "DD-r²SCAN relaxation of the perfect supercell, and band edges in the primitive cell, in our DFT code (168 atoms): 17 s on one H200.", "HISS in our DFT code: both charges' relaxations, the points of both curves, and the searches for lower electronic states (168 atoms): 269 s on one H100.", "HISS relaxation of the perfect supercell, and band edges in the primitive cell, in our DFT code (168 atoms): 37 s on one H200.", "r²SCAN in our DFT code: both charges' relaxations, the points of both curves, and the searches for lower electronic states (168 atoms): 717 s on 32 vCPUs (AMD EPYC 9755).", "r²SCAN relaxation of the perfect supercell, and band edges in the primitive cell, in our DFT code (168 atoms): 12 s on 32 vCPUs (AMD EPYC)."]}